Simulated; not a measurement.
{"material": "amorphous Sc₀.₉Sr₀.₁O₁.₄₅ on GaN", "family": "amorphous insulators on GaN and silicon carbide", "design": {"channel": "GaN", "host": "Sc", "guest": "Sr", "share": 0.1, "nitrogen": 0}, "what": "one periodic stack of amorphous Sc₀.₉Sr₀.₁O₁.₄₅ and GaN(0001), with two interfaces", "formula": "Ga120Sc42Sr5H18N120O77", "method": "Quenched from the melt with the learned potential PET-MAD, and partly relaxed in r²SCAN with the channel's inner planes held. The barriers use this stack's line-up, HSE06 edges for the channel, and dielectric-dependent PBE0 edges for the vibrating glass. The channel is two mirrored halves, whose backs are capped with hydrogen and face each other across a gap.", "check_against_measurements": {"summary": "Barriers for holes were compared with 18 photoemission values from three groups, mostly of simple oxides on GaN. A change of insulator within one group's values was 0.63 eV off, against 1.03 eV for predicting no change, but among the metal oxides alone it was hardly better than predicting no change. Barriers for electrons failed the same check (1.6 eV off, no better than no change), and oxynitrides, the interface's own dipole and the other properties are unchecked.", "properties": {"barrier for holes": {"bar": "missed, with an error in a change of 0.63 eV, where 0.5 was allowed and predicting no change gives 1.03", "least_change_taken_as_resolved": "0.65 eV"}}, "failed": {"barrier for electrons": "an error in a change of 1.63 eV, against a bar of 0.50 and 1.60 for predicting no change"}}, "known_limit": "Against 12 measured cases on GaN and SiC, ten of this method's conduction edges were within about 0.8 eV, as often high as low. MgO's was about 3 eV too low, and that of an oxide of Al and Ti 1.5 eV too high. So a change in the barrier for electrons between insulators was no better than predicting none.", "caveats": ["By our own rule, a cell is partly crystallised if its cations' strongest Bragg peak is over half a perfect crystal's. Glassy ones have 0.15 to 0.4 of it, and some lie between.", "The hybrid's gaps of these glasses can miss those of real films by about 2 eV either way. Silica's is 9.9 eV against a measured 8.9 (Afanas'ev and Stesmans, 2000), and MgO's barriers on GaN are 2.3 eV for holes and 0.1 for electrons, against a measured 1.2 and 2.8 (Supardan and colleagues, 2019)."], "quench_ps": 13.8, "partly_crystallised": false, "strongest_bragg_peak_of_the_cations": 0.392, "barriers_ev": {"electrons": 1.421, "holes": 1.337}, "r2scan_gap_at_one_k_point_ev": 2.412, "largest_force_left_ev_angstrom": 0.376, "structure_from_learned_potential": {"lattice_angstrom": [[9.567, 5.524, 0.0], [-9.567, 5.524, 0.0], [0.0, 0.0, 46.856]], "sites_fractional": [["Ga", 0.0025, 0.5021, 0.5972], ["Ga", 0.1744, 0.8362, 0.597], ["Ga", 0.0022, 0.0045, 0.5957], ["Ga", 0.1689, 0.336, 0.5984], ["Ga", 0.3365, 0.6705, 0.5994], ["Ga", 0.3375, 0.1709, 0.6001], ["Ga", 0.5015, 0.5043, 0.6016], ["Ga", 0.6676, 0.8357, 0.6018], ["Ga", 0.5035, 0.0042, 0.6004], ["Ga", 0.6672, 0.3362, 0.5994], ["Ga", 0.8323, 0.6659, 0.5973], ["Ga", 0.8349, 0.1683, 0.5983], ["N", 0.17, 0.6678, 0.5845], ["N", 0.3391, 0.006, 0.5853], ["N", 0.1719, 0.1712, 0.5849], ["N", 0.3356, 0.5034, 0.5859], ["N", 0.5021, 0.8372, 0.5862], ["N", 0.503, 0.3395, 0.5859], ["N", 0.6658, 0.6697, 0.5861], ["N", 0.8315, 0.0001, 0.5852], ["N", 0.6683, 0.1693, 0.5857], ["N", 0.8342, 0.4998, 0.5847], ["N", 0.0038, 0.8354, 0.5849], ["N", 0.0016, 0.3332, 0.5846], ["Ga", 0.1675, 0.6666, 0.543], ["Ga", 0.335, 0.0016, 0.5436], ["Ga", 0.1684, 0.1679, 0.5432], ["Ga", 0.3343, 0.5007, 0.5439], ["Ga", 0.5006, 0.8341, 0.5442], ["Ga", 0.5005, 0.3347, 0.5441], ["Ga", 0.6655, 0.6671, 0.5441], ["Ga", 0.8318, 0.9993, 0.5434], ["Ga", 0.6665, 0.1669, 0.5438], ["Ga", 0.833, 0.4994, 0.5432], ["Ga", 0.0005, 0.8331, 0.5431], ["Ga", 0.0002, 0.3328, 0.5431], ["N", 0.0, 0.5, 0.5297], ["N", 0.1667, 0.8333, 0.5297], ["N", 0.0, 0.0, 0.5297], ["N", 0.1667, 0.3333, 0.5297], ["N", 0.3333, 0.6667, 0.5297], ["N", 0.3333, 0.1667, 0.5297], ["N", 0.5, 0.5, 0.5297], ["N", 0.6667, 0.8333, 0.5297], ["N", 0.5, 0.0, 0.5297], ["N", 0.6667, 0.3333, 0.5297], ["N", 0.8333, 0.6667, 0.5297], ["N", 0.8333, 0.1667, 0.5297], ["Ga", 0.0, 0.5, 0.4879], ["Ga", 0.1667, 0.8333, 0.4879], ["Ga", 0.0, 0.0, 0.4879], ["Ga", 0.1667, 0.3333, 0.4879], ["Ga", 0.3333, 0.6667, 0.4879], ["Ga", 0.3333, 0.1667, 0.4879], ["Ga", 0.5, 0.5, 0.4879], ["Ga", 0.6667, 0.8333, 0.4879], ["Ga", 0.5, 0.0, 0.4879], ["Ga", 0.6667, 0.3333, 0.4879], ["Ga", 0.8333, 0.6667, 0.4879], ["Ga", 0.8333, 0.1667, 0.4879], ["N", 0.1667, 0.6667, 0.4743], ["N", 0.3333, 1.0, 0.4743], ["N", 0.1667, 0.1667, 0.4743], ["N", 0.3333, 0.5, 0.4743], ["N", 0.5, 0.8333, 0.4743], ["N", 0.5, 0.3333, 0.4743], ["N", 0.6667, 0.6667, 0.4743], ["N", 0.8333, 1.0, 0.4743], ["N", 0.6667, 0.1667, 0.4743], ["N", 0.8333, 0.5, 0.4743], ["N", 0.0, 0.8333, 0.4743], ["N", 1.0, 0.3333, 0.4743], ["Ga", 0.1667, 0.6667, 0.4325], ["Ga", 0.3333, 1.0, 0.4325], ["Ga", 0.1667, 0.1667, 0.4325], ["Ga", 0.3333, 0.5, 0.4325], ["Ga", 0.5, 0.8333, 0.4325], ["Ga", 0.5, 0.3333, 0.4325], ["Ga", 0.6667, 0.6667, 0.4325], ["Ga", 0.8333, 1.0, 0.4325], ["Ga", 0.6667, 0.1667, 0.4325], ["Ga", 0.8333, 0.5, 0.4325], ["Ga", 0.0, 0.8333, 0.4325], ["Ga", 1.0, 0.3333, 0.4325], ["N", 0.0, 0.5, 0.4189], ["N", 0.1667, 0.8333, 0.4189], ["N", 0.0, 0.0, 0.4189], ["N", 0.1667, 0.3333, 0.4189], ["N", 0.3333, 0.6667, 0.4189], ["N", 0.3333, 0.1667, 0.4189], ["N", 0.5, 0.5, 0.4189], ["N", 0.6667, 0.8333, 0.4189], ["N", 0.5, 0.0, 0.4189], ["N", 0.6667, 0.3333, 0.4189], ["N", 0.8333, 0.6667, 0.4189], ["N", 0.8333, 0.1667, 0.4189], ["Ga", 0.0, 0.5, 0.3771], ["Ga", 0.1667, 0.8333, 0.3771], ["Ga", 0.0, 0.0, 0.3771], ["Ga", 0.1667, 0.3333, 0.3771], ["Ga", 0.3333, 0.6667, 0.3771], ["Ga", 0.3333, 0.1667, 0.3771], ["Ga", 0.5, 0.5, 0.3771], ["Ga", 0.6667, 0.8333, 0.3771], ["Ga", 0.5, 0.0, 0.3771], ["Ga", 0.6667, 0.3333, 0.3771], ["Ga", 0.8333, 0.6667, 0.3771], ["Ga", 0.8333, 0.1667, 0.3771], ["N", 0.1667, 0.6667, 0.3634], ["N", 0.3333, 1.0, 0.3634], ["N", 0.1667, 0.1667, 0.3634], ["N", 0.3333, 0.5, 0.3634], ["N", 0.5, 0.8333, 0.3634], ["N", 0.5, 0.3333, 0.3634], ["N", 0.6667, 0.6667, 0.3634], ["N", 0.8333, 1.0, 0.3634], ["N", 0.6667, 0.1667, 0.3634], ["N", 0.8333, 0.5, 0.3634], ["N", 0.0, 0.8333, 0.3634], ["N", 1.0, 0.3333, 0.3634], ["H", 0.3333, 1.0, 0.3417], ["H", 0.1667, 0.1667, 0.3417], ["H", 0.3333, 0.5, 0.3417], ["H", 0.5, 0.8333, 0.3417], ["H", 0.6667, 0.6667, 0.3417], ["H", 0.6667, 0.1667, 0.3417], ["H", 0.8333, 0.5, 0.3417], ["H", 0.0, 0.8333, 0.3417], ["H", 1.0, 0.3333, 0.3417], ["Ga", 0.0012, 0.5003, 0.0004], ["Ga", 0.1662, 0.8321, 0.0013], ["Ga", 0.0026, 0.9993, 0.9994], ["Ga", 0.1688, 0.3334, 0.9996], ["Ga", 0.3342, 0.6667, 0.9994], ["Ga", 0.3342, 0.168, 0.0008], ["Ga", 0.5016, 0.5018, 0.9999], ["Ga", 0.6677, 0.8311, 0.9998], ["Ga", 0.5044, 0.0012, 0.0005], ["Ga", 0.6698, 0.3331, 0.9998], ["Ga", 0.835, 0.6672, 0.999], ["Ga", 0.8338, 0.1649, 0.0004], ["N", 0.169, 0.6664, 0.0142], ["N", 0.3363, 0.0015, 0.0135], ["N", 0.1676, 0.1673, 0.0137], ["N", 0.3339, 0.5001, 0.0132], ["N", 0.5012, 0.8327, 0.0133], ["N", 0.5022, 0.3347, 0.0133], ["N", 0.6668, 0.666, 0.0139], ["N", 0.8345, 0.9982, 0.0133], ["N", 0.6691, 0.167, 0.0142], ["N", 0.8342, 0.5, 0.0134], ["N", 0.0007, 0.8338, 0.0138], ["N", 0.0014, 0.3316, 0.0135], ["Ga", 0.1672, 0.6665, 0.0555], ["Ga", 0.3339, 0.0003, 0.0554], ["Ga", 0.1665, 0.1667, 0.0553], ["Ga", 0.3335, 0.5001, 0.0551], ["Ga", 0.5002, 0.833, 0.0552], ["Ga", 0.5006, 0.3338, 0.0552], ["Ga", 0.6669, 0.6666, 0.0552], ["Ga", 0.8335, 0.9996, 0.0551], ["Ga", 0.6672, 0.1669, 0.0556], ["Ga", 0.8335, 0.5003, 0.0551], ["Ga", 0.9997, 0.8333, 0.0553], ["Ga", 0.0004, 0.3331, 0.0552], ["N", 0.0, 0.5, 0.0691], ["N", 0.1667, 0.8333, 0.0691], ["N", 0.0, 0.0, 0.0691], ["N", 0.1667, 0.3333, 0.0691], ["N", 0.3333, 0.6667, 0.0691], ["N", 0.3333, 0.1667, 0.0691], ["N", 0.5, 0.5, 0.0691], ["N", 0.6667, 0.8333, 0.0691], ["N", 0.5, 0.0, 0.0691], ["N", 0.6667, 0.3333, 0.0691], ["N", 0.8333, 0.6667, 0.0691], ["N", 0.8333, 0.1667, 0.0691], ["Ga", 0.0, 0.5, 0.1109], ["Ga", 0.1667, 0.8333, 0.1109], ["Ga", 0.0, 0.0, 0.1109], ["Ga", 0.1667, 0.3333, 0.1109], ["Ga", 0.3333, 0.6667, 0.1109], ["Ga", 0.3333, 0.1667, 0.1109], ["Ga", 0.5, 0.5, 0.1109], ["Ga", 0.6667, 0.8333, 0.1109], ["Ga", 0.5, 0.0, 0.1109], ["Ga", 0.6667, 0.3333, 0.1109], ["Ga", 0.8333, 0.6667, 0.1109], ["Ga", 0.8333, 0.1667, 0.1109], ["N", 0.1667, 0.6667, 0.1245], ["N", 0.3333, 1.0, 0.1245], ["N", 0.1667, 0.1667, 0.1245], ["N", 0.3333, 0.5, 0.1245], ["N", 0.5, 0.8333, 0.1245], ["N", 0.5, 0.3333, 0.1245], ["N", 0.6667, 0.6667, 0.1245], ["N", 0.8333, 1.0, 0.1245], ["N", 0.6667, 0.1667, 0.1245], ["N", 0.8333, 0.5, 0.1245], ["N", 0.0, 0.8333, 0.1245], ["N", 1.0, 0.3333, 0.1245], ["Ga", 0.1667, 0.6667, 0.1663], ["Ga", 0.3333, 1.0, 0.1663], ["Ga", 0.1667, 0.1667, 0.1663], ["Ga", 0.3333, 0.5, 0.1663], ["Ga", 0.5, 0.8333, 0.1663], ["Ga", 0.5, 0.3333, 0.1663], ["Ga", 0.6667, 0.6667, 0.1663], ["Ga", 0.8333, 1.0, 0.1663], ["Ga", 0.6667, 0.1667, 0.1663], ["Ga", 0.8333, 0.5, 0.1663], ["Ga", 0.0, 0.8333, 0.1663], ["Ga", 1.0, 0.3333, 0.1663], ["N", 0.0, 0.5, 0.1799], ["N", 0.1667, 0.8333, 0.1799], ["N", 0.0, 0.0, 0.1799], ["N", 0.1667, 0.3333, 0.1799], ["N", 0.3333, 0.6667, 0.1799], ["N", 0.3333, 0.1667, 0.1799], ["N", 0.5, 0.5, 0.1799], ["N", 0.6667, 0.8333, 0.1799], ["N", 0.5, 0.0, 0.1799], ["N", 0.6667, 0.3333, 0.1799], ["N", 0.8333, 0.6667, 0.1799], ["N", 0.8333, 0.1667, 0.1799], ["Ga", 0.0, 0.5, 0.2217], ["Ga", 0.1667, 0.8333, 0.2217], ["Ga", 0.0, 0.0, 0.2217], ["Ga", 0.1667, 0.3333, 0.2217], ["Ga", 0.3333, 0.6667, 0.2217], ["Ga", 0.3333, 0.1667, 0.2217], ["Ga", 0.5, 0.5, 0.2217], ["Ga", 0.6667, 0.8333, 0.2217], ["Ga", 0.5, 0.0, 0.2217], ["Ga", 0.6667, 0.3333, 0.2217], ["Ga", 0.8333, 0.6667, 0.2217], ["Ga", 0.8333, 0.1667, 0.2217], ["N", 0.1667, 0.6667, 0.2354], ["N", 0.3333, 1.0, 0.2354], ["N", 0.1667, 0.1667, 0.2354], ["N", 0.3333, 0.5, 0.2354], ["N", 0.5, 0.8333, 0.2354], ["N", 0.5, 0.3333, 0.2354], ["N", 0.6667, 0.6667, 0.2354], ["N", 0.8333, 1.0, 0.2354], ["N", 0.6667, 0.1667, 0.2354], ["N", 0.8333, 0.5, 0.2354], ["N", 0.0, 0.8333, 0.2354], ["N", 1.0, 0.3333, 0.2354], ["H", 0.3333, 1.0, 0.2571], ["H", 0.1667, 0.1667, 0.2571], ["H", 0.3333, 0.5, 0.2571], ["H", 0.5, 0.8333, 0.2571], ["H", 0.6667, 0.6667, 0.2571], ["H", 0.6667, 0.1667, 0.2571], ["H", 0.8333, 0.5, 0.2571], ["H", 0.0, 0.8333, 0.2571], ["H", 1.0, 0.3333, 0.2571], ["Sc", 0.4737, 0.929, 0.8222], ["O", 0.1585, 0.1703, 0.6876], ["O", 0.0269, 0.5261, 0.7428], ["O", 0.1534, 0.4987, 0.915], ["O", 0.0879, 0.8815, 0.804], ["Sc", 0.765, 0.0189, 0.8207], ["O", 0.3367, 0.8427, 0.9174], ["Sc", 0.9945, 0.4307, 0.828], ["O", 0.017, 0.3388, 0.6911], ["O", 0.5109, 0.0013, 0.9603], ["Sc", 0.2011, 0.5097, 0.7211], ["Sc", 0.4965, 0.4353, 0.8807], ["O", 0.5034, 0.8532, 0.6871], ["O", 0.3412, 0.3405, 0.912], ["Sc", 0.8665, 0.5375, 0.767], ["O", 0.7329, 0.3472, 0.7516], ["Sc", 0.0267, 0.6737, 0.7129], ["O", 0.3308, 0.6726, 0.6397], ["O", 0.1572, 0.446, 0.8009], ["O", 0.8761, 0.6701, 0.7401], ["O", 0.3024, 0.7701, 0.8051], ["O", 0.3409, 0.6659, 0.9592], ["O", 0.4708, 0.431, 0.7888], ["O", 0.3172, 0.4947, 0.6878], ["O", 0.3226, 0.6497, 0.749], ["O", 0.1858, 0.1763, 0.8089], ["O", 0.6931, 0.1921, 0.6874], ["Sc", 0.0087, 0.8369, 0.6485], ["Sc", 0.8374, 0.9889, 0.9375], ["Sc", 0.1587, 0.6703, 0.9367], ["Sr", 0.8103, 0.8366, 0.7237], ["O", 0.0196, 0.6663, 0.9074], ["O", 0.8784, 0.2413, 0.8044], ["Sc", 0.0315, 0.9966, 0.8281], ["Sr", 0.4252, 0.3799, 0.7382], ["O", 0.8581, 0.0381, 0.6898], ["Sc", 0.7194, 0.1962, 0.7785], ["O", 0.1769, 0.8309, 0.9623], ["O", 0.0654, 0.8808, 0.86], ["Sc", 0.6539, 0.2689, 0.8467], ["O", 0.0009, 0.3244, 0.8622], ["Sc", 0.6782, 0.0051, 0.6668], ["O", 0.1816, 0.864, 0.7373], ["Sc", 0.3483, 0.0746, 0.8795], ["O", 0.4602, 0.2618, 0.8573], ["Sc", 0.8611, 0.1549, 0.8803], ["O", 0.9989, 0.5855, 0.7993], ["O", 0.8321, 0.4327, 0.853], ["Sc", 0.6522, 0.7915, 0.8741], ["Sc", 0.1754, 0.6108, 0.7789], ["O", 0.194, 0.0158, 0.911], ["Sc", 0.0593, 0.2399, 0.7857], ["O", 0.4914, 0.5105, 0.6414], ["Sc", 0.0178, 0.1793, 0.7202], ["Sr", 0.4176, 0.8922, 0.7337], ["O", 0.0182, 0.4984, 0.9618], ["Sc", 0.8406, 0.3442, 0.6585], ["O", 0.5051, 0.0095, 0.6407], ["O", 0.6074, 0.9944, 0.7878], ["O", 0.1752, 0.3345, 0.9589], ["O", 0.8443, 0.3007, 0.9098], ["Sc", 0.3336, 0.8414, 0.6634], ["Sr", 0.6926, 0.5281, 0.6732], ["O", 0.5645, 0.6018, 0.8573], ["O", 0.4736, 0.3145, 0.6897], ["Sc", 0.6724, 0.1697, 0.9338], ["Sc", 0.1655, 0.165, 0.9341], ["O", 0.8699, 0.1913, 0.7454], ["Sc", 0.1805, 0.0067, 0.7055], ["O", 0.167, 0.3334, 0.6388], ["O", 0.1126, 0.6076, 0.8529], ["O", 0.6508, 0.3064, 0.9606], ["O", 0.3431, 0.9549, 0.8483], ["O", 0.8437, 0.672, 0.6362], ["Sc", 0.506, 0.6783, 0.6689], ["O", 0.631, 0.482, 0.911], ["O", 0.8218, 0.6716, 0.961], ["Sc", 0.0067, 0.8341, 0.8998], ["O", 0.5914, 0.2326, 0.8065], ["Sc", 0.6808, 0.6579, 0.936], ["O", 0.8754, 0.4867, 0.6916], ["O", 0.3509, 0.1458, 0.7644], ["O", 0.8132, 0.8206, 0.9075], ["O", 0.8398, 0.1688, 0.6388], ["Sc", 0.3321, 0.5064, 0.9328], ["Sc", 0.8417, 0.3251, 0.7192], ["Sc", 0.4073, 0.2476, 0.8023], ["O", 0.4971, 0.4986, 0.9597], ["O", 0.5082, 0.676, 0.9109], ["O", 0.0133, 0.833, 0.6905], ["O", 0.0046, 0.0057, 0.6353], ["Sc", 0.3324, 0.9906, 0.9414], ["O", 0.0567, 0.0321, 0.7382], ["Sc", 0.1679, 0.5067, 0.6602], ["O", 0.3481, 0.0016, 0.6891], ["Sc", 0.1482, 0.7808, 0.8334], ["Sr", 0.4211, 0.5867, 0.8155], ["O", 0.6191, 0.6634, 0.6985], ["Sc", 0.502, 0.8348, 0.9338], ["Sc", 0.1587, 0.9834, 0.7678], ["O", 0.8542, 0.9844, 0.8555], ["O", 0.1904, 0.6613, 0.6911], ["O", 0.1678, 0.3333, 0.7451], ["Sc", 0.0033, 0.1527, 0.6591], ["O", 0.6672, 0.8294, 0.9597], ["O", 0.3589, 0.1917, 0.6391], ["Sc", 0.5069, 0.3317, 0.9393], ["O", 0.6724, 0.3314, 0.6394], ["O", 0.181, 0.8369, 0.6367], ["Sc", 0.0012, 0.3353, 0.9389], ["O", 0.5756, 0.8345, 0.8367], ["Sc", 0.3361, 0.3332, 0.664], ["Sc", 0.5001, 0.1744, 0.666], ["O", 0.6533, 0.8407, 0.6412], ["O", 0.6811, 0.9967, 0.9122], ["O", 0.6863, 0.1097, 0.8512], ["O", 0.3297, 0.1675, 0.9605], ["O", 0.9177, 0.0228, 0.7974], ["O", 0.9928, 0.1541, 0.9141], ["O", 0.0077, 0.4849, 0.6363], ["Sc", 0.9858, 0.491, 0.8849], ["O", 0.4908, 0.1556, 0.913], ["O", 0.8302, 0.1613, 0.9603], ["O", 0.0092, 0.0178, 0.96]]}, "structure_after_r2scan": {"lattice_angstrom": [[9.567, 5.524, 0.0], [-9.567, 5.524, 0.0], [0.0, 0.0, 46.856]], "sites_fractional": [["Ga", 0.9998, 0.5009, 0.5973], ["Ga", 0.1714, 0.8355, 0.5973], ["Ga", 0.0009, 0.0039, 0.5959], ["Ga", 0.1666, 0.3351, 0.5981], ["Ga", 0.3345, 0.6701, 0.5994], ["Ga", 0.3354, 0.1696, 0.5997], ["Ga", 0.4987, 0.5032, 0.6011], ["Ga", 0.6655, 0.834, 0.6019], ["Ga", 0.501, 0.0031, 0.6005], ["Ga", 0.6656, 0.3354, 0.5992], ["Ga", 0.8335, 0.6685, 0.5977], ["Ga", 0.8326, 0.1674, 0.5985], ["N", 0.1679, 0.6672, 0.5847], ["N", 0.337, 0.0044, 0.5853], ["N", 0.1702, 0.1707, 0.5847], ["N", 0.3334, 0.5031, 0.5857], ["N", 0.5006, 0.8365, 0.5862], ["N", 0.5012, 0.3385, 0.5857], ["N", 0.6649, 0.6689, 0.5861], ["N", 0.8298, 0.9993, 0.5853], ["N", 0.6663, 0.1683, 0.5857], ["N", 0.8326, 0.5007, 0.5849], ["N", 0.0032, 0.8362, 0.5845], ["N", 0.9993, 0.3324, 0.5845], ["Ga", 0.1673, 0.6666, 0.5432], ["Ga", 0.3347, 0.0013, 0.5436], ["Ga", 0.1681, 0.1678, 0.5432], ["Ga", 0.3339, 0.5007, 0.5439], ["Ga", 0.5004, 0.8341, 0.5443], ["Ga", 0.5003, 0.3346, 0.544], ["Ga", 0.6656, 0.6671, 0.5442], ["Ga", 0.8316, 0.9992, 0.5436], ["Ga", 0.6662, 0.1667, 0.5438], ["Ga", 0.8328, 0.4997, 0.5433], ["Ga", 0.0005, 0.8333, 0.543], ["Ga", 0.9999, 0.3327, 0.5432], ["N", 0.0, 0.5, 0.5297], ["N", 0.1667, 0.8333, 0.5297], ["N", 0.0, 0.0, 0.5297], ["N", 0.1667, 0.3333, 0.5297], ["N", 0.3333, 0.6667, 0.5297], ["N", 0.3333, 0.1667, 0.5297], ["N", 0.5, 0.5, 0.5297], ["N", 0.6667, 0.8333, 0.5297], ["N", 0.5, 0.0, 0.5297], ["N", 0.6667, 0.3333, 0.5297], ["N", 0.8333, 0.6667, 0.5297], ["N", 0.8333, 0.1667, 0.5297], ["Ga", 0.0, 0.5, 0.4879], ["Ga", 0.1667, 0.8333, 0.4879], ["Ga", 0.0, 0.0, 0.4879], ["Ga", 0.1667, 0.3333, 0.4879], ["Ga", 0.3333, 0.6667, 0.4879], ["Ga", 0.3333, 0.1667, 0.4879], ["Ga", 0.5, 0.5, 0.4879], ["Ga", 0.6667, 0.8333, 0.4879], ["Ga", 0.5, 0.0, 0.4879], ["Ga", 0.6667, 0.3333, 0.4879], ["Ga", 0.8333, 0.6667, 0.4879], ["Ga", 0.8333, 0.1667, 0.4879], ["N", 0.1667, 0.6667, 0.4743], ["N", 0.3333, 1.0, 0.4743], ["N", 0.1667, 0.1667, 0.4743], ["N", 0.3333, 0.5, 0.4743], ["N", 0.5, 0.8333, 0.4743], ["N", 0.5, 0.3333, 0.4743], ["N", 0.6667, 0.6667, 0.4743], ["N", 0.8333, 1.0, 0.4743], ["N", 0.6667, 0.1667, 0.4743], ["N", 0.8333, 0.5, 0.4743], ["N", 0.0, 0.8333, 0.4743], ["N", 1.0, 0.3333, 0.4743], ["Ga", 0.1667, 0.6667, 0.4325], ["Ga", 0.3333, 1.0, 0.4325], ["Ga", 0.1667, 0.1667, 0.4325], ["Ga", 0.3333, 0.5, 0.4325], ["Ga", 0.5, 0.8333, 0.4325], ["Ga", 0.5, 0.3333, 0.4325], ["Ga", 0.6667, 0.6667, 0.4325], ["Ga", 0.8333, 1.0, 0.4325], ["Ga", 0.6667, 0.1667, 0.4325], ["Ga", 0.8333, 0.5, 0.4325], ["Ga", 0.0, 0.8333, 0.4325], ["Ga", 1.0, 0.3333, 0.4325], ["N", 0.0, 0.5, 0.4189], ["N", 0.1667, 0.8333, 0.4189], ["N", 0.0, 0.0, 0.4189], ["N", 0.1667, 0.3333, 0.4189], ["N", 0.3333, 0.6667, 0.4189], ["N", 0.3333, 0.1667, 0.4189], ["N", 0.5, 0.5, 0.4189], ["N", 0.6667, 0.8333, 0.4189], ["N", 0.5, 0.0, 0.4189], ["N", 0.6667, 0.3333, 0.4189], ["N", 0.8333, 0.6667, 0.4189], ["N", 0.8333, 0.1667, 0.4189], ["Ga", 0.0, 0.5, 0.3771], ["Ga", 0.1667, 0.8333, 0.3771], ["Ga", 0.0, 0.0, 0.3771], ["Ga", 0.1667, 0.3333, 0.3771], ["Ga", 0.3333, 0.6667, 0.3771], ["Ga", 0.3333, 0.1667, 0.3771], ["Ga", 0.5, 0.5, 0.3771], ["Ga", 0.6667, 0.8333, 0.3771], ["Ga", 0.5, 0.0, 0.3771], ["Ga", 0.6667, 0.3333, 0.3771], ["Ga", 0.8333, 0.6667, 0.3771], ["Ga", 0.8333, 0.1667, 0.3771], ["N", 0.1667, 0.6667, 0.3634], ["N", 0.3333, 1.0, 0.3634], ["N", 0.1667, 0.1667, 0.3634], ["N", 0.3333, 0.5, 0.3634], ["N", 0.5, 0.8333, 0.3634], ["N", 0.5, 0.3333, 0.3634], ["N", 0.6667, 0.6667, 0.3634], ["N", 0.8333, 1.0, 0.3634], ["N", 0.6667, 0.1667, 0.3634], ["N", 0.8333, 0.5, 0.3634], ["N", 0.0, 0.8333, 0.3634], ["N", 1.0, 0.3333, 0.3634], ["H", 0.3333, 1.0, 0.3417], ["H", 0.1667, 0.1667, 0.3417], ["H", 0.3333, 0.5, 0.3417], ["H", 0.5, 0.8333, 0.3417], ["H", 0.6667, 0.6667, 0.3417], ["H", 0.6667, 0.1667, 0.3417], ["H", 0.8333, 0.5, 0.3417], ["H", 0.0, 0.8333, 0.3417], ["H", 1.0, 0.3333, 0.3417], ["Ga", 0.9996, 0.4988, 0.0], ["Ga", 0.1638, 0.8287, 0.0016], ["Ga", 0.9998, 0.9975, 0.9994], ["Ga", 0.1667, 0.332, 0.9993], ["Ga", 0.3321, 0.6655, 0.9985], ["Ga", 0.3318, 0.1669, 0.0018], ["Ga", 0.4997, 0.5008, 0.9998], ["Ga", 0.6655, 0.8291, 0.9991], ["Ga", 0.5034, 0.999, 0.0006], ["Ga", 0.6685, 0.3315, 0.0001], ["Ga", 0.8331, 0.6654, 0.999], ["Ga", 0.832, 0.1633, 0.0001], ["N", 0.1675, 0.6637, 0.0141], ["N", 0.3347, 0.9995, 0.0135], ["N", 0.1648, 0.166, 0.0139], ["N", 0.332, 0.4993, 0.0129], ["N", 0.4993, 0.8301, 0.0131], ["N", 0.501, 0.3341, 0.0134], ["N", 0.6654, 0.665, 0.0137], ["N", 0.8316, 0.9963, 0.0132], ["N", 0.6678, 0.1651, 0.0142], ["N", 0.8334, 0.4989, 0.0134], ["N", 0.999, 0.8323, 0.0138], ["N", 0.9996, 0.3303, 0.0132], ["Ga", 0.1671, 0.6659, 0.0554], ["Ga", 0.3338, 0.9999, 0.0554], ["Ga", 0.1658, 0.1667, 0.0554], ["Ga", 0.3331, 0.5001, 0.0549], ["Ga", 0.4999, 0.8324, 0.055], ["Ga", 0.5007, 0.3342, 0.0552], ["Ga", 0.6667, 0.6667, 0.0551], ["Ga", 0.8329, 0.9993, 0.055], ["Ga", 0.667, 0.1667, 0.0555], ["Ga", 0.8335, 0.5003, 0.055], ["Ga", 0.9993, 0.8332, 0.0553], ["Ga", 0.0001, 0.333, 0.055], ["N", 0.0, 0.5, 0.0691], ["N", 0.1667, 0.8333, 0.0691], ["N", 0.0, 0.0, 0.0691], ["N", 0.1667, 0.3333, 0.0691], ["N", 0.3333, 0.6667, 0.0691], ["N", 0.3333, 0.1667, 0.0691], ["N", 0.5, 0.5, 0.0691], ["N", 0.6667, 0.8333, 0.0691], ["N", 0.5, 0.0, 0.0691], ["N", 0.6667, 0.3333, 0.0691], ["N", 0.8333, 0.6667, 0.0691], ["N", 0.8333, 0.1667, 0.0691], ["Ga", 0.0, 0.5, 0.1109], ["Ga", 0.1667, 0.8333, 0.1109], ["Ga", 0.0, 0.0, 0.1109], ["Ga", 0.1667, 0.3333, 0.1109], ["Ga", 0.3333, 0.6667, 0.1109], ["Ga", 0.3333, 0.1667, 0.1109], ["Ga", 0.5, 0.5, 0.1109], ["Ga", 0.6667, 0.8333, 0.1109], ["Ga", 0.5, 0.0, 0.1109], ["Ga", 0.6667, 0.3333, 0.1109], ["Ga", 0.8333, 0.6667, 0.1109], ["Ga", 0.8333, 0.1667, 0.1109], ["N", 0.1667, 0.6667, 0.1245], ["N", 0.3333, 1.0, 0.1245], ["N", 0.1667, 0.1667, 0.1245], ["N", 0.3333, 0.5, 0.1245], ["N", 0.5, 0.8333, 0.1245], ["N", 0.5, 0.3333, 0.1245], ["N", 0.6667, 0.6667, 0.1245], ["N", 0.8333, 1.0, 0.1245], ["N", 0.6667, 0.1667, 0.1245], ["N", 0.8333, 0.5, 0.1245], ["N", 0.0, 0.8333, 0.1245], ["N", 1.0, 0.3333, 0.1245], ["Ga", 0.1667, 0.6667, 0.1663], ["Ga", 0.3333, 1.0, 0.1663], ["Ga", 0.1667, 0.1667, 0.1663], ["Ga", 0.3333, 0.5, 0.1663], ["Ga", 0.5, 0.8333, 0.1663], ["Ga", 0.5, 0.3333, 0.1663], ["Ga", 0.6667, 0.6667, 0.1663], ["Ga", 0.8333, 1.0, 0.1663], ["Ga", 0.6667, 0.1667, 0.1663], ["Ga", 0.8333, 0.5, 0.1663], ["Ga", 0.0, 0.8333, 0.1663], ["Ga", 1.0, 0.3333, 0.1663], ["N", 0.0, 0.5, 0.1799], ["N", 0.1667, 0.8333, 0.1799], ["N", 0.0, 0.0, 0.1799], ["N", 0.1667, 0.3333, 0.1799], ["N", 0.3333, 0.6667, 0.1799], ["N", 0.3333, 0.1667, 0.1799], ["N", 0.5, 0.5, 0.1799], ["N", 0.6667, 0.8333, 0.1799], ["N", 0.5, 0.0, 0.1799], ["N", 0.6667, 0.3333, 0.1799], ["N", 0.8333, 0.6667, 0.1799], ["N", 0.8333, 0.1667, 0.1799], ["Ga", 0.0, 0.5, 0.2217], ["Ga", 0.1667, 0.8333, 0.2217], ["Ga", 0.0, 0.0, 0.2217], ["Ga", 0.1667, 0.3333, 0.2217], ["Ga", 0.3333, 0.6667, 0.2217], ["Ga", 0.3333, 0.1667, 0.2217], ["Ga", 0.5, 0.5, 0.2217], ["Ga", 0.6667, 0.8333, 0.2217], ["Ga", 0.5, 0.0, 0.2217], ["Ga", 0.6667, 0.3333, 0.2217], ["Ga", 0.8333, 0.6667, 0.2217], ["Ga", 0.8333, 0.1667, 0.2217], ["N", 0.1667, 0.6667, 0.2354], ["N", 0.3333, 1.0, 0.2354], ["N", 0.1667, 0.1667, 0.2354], ["N", 0.3333, 0.5, 0.2354], ["N", 0.5, 0.8333, 0.2354], ["N", 0.5, 0.3333, 0.2354], ["N", 0.6667, 0.6667, 0.2354], ["N", 0.8333, 1.0, 0.2354], ["N", 0.6667, 0.1667, 0.2354], ["N", 0.8333, 0.5, 0.2354], ["N", 0.0, 0.8333, 0.2354], ["N", 1.0, 0.3333, 0.2354], ["H", 0.3333, 1.0, 0.2571], ["H", 0.1667, 0.1667, 0.2571], ["H", 0.3333, 0.5, 0.2571], ["H", 0.5, 0.8333, 0.2571], ["H", 0.6667, 0.6667, 0.2571], ["H", 0.6667, 0.1667, 0.2571], ["H", 0.8333, 0.5, 0.2571], ["H", 0.0, 0.8333, 0.2571], ["H", 1.0, 0.3333, 0.2571], ["Sc", 0.5116, 0.9218, 0.8217], ["O", 0.1532, 0.1716, 0.6884], ["O", 0.023, 0.5285, 0.7417], ["O", 0.1483, 0.4969, 0.9146], ["O", 0.1406, 0.9021, 0.8052], ["Sc", 0.8054, 0.0081, 0.8184], ["O", 0.3341, 0.8544, 0.9152], ["Sc", 0.003, 0.4237, 0.8272], ["O", 0.005, 0.3384, 0.69], ["O", 0.5069, 0.995, 0.9607], ["Sc", 0.1787, 0.5013, 0.7201], ["Sc", 0.4816, 0.3912, 0.8811], ["O", 0.498, 0.8486, 0.6871], ["O", 0.3336, 0.3318, 0.9129], ["Sc", 0.8791, 0.5415, 0.769], ["O", 0.7414, 0.3486, 0.7557], ["Sc", 0.0316, 0.6827, 0.7129], ["O", 0.3266, 0.6717, 0.6397], ["O", 0.1793, 0.4476, 0.8017], ["O", 0.9005, 0.7136, 0.7522], ["O", 0.3305, 0.7658, 0.8038], ["O", 0.3364, 0.6658, 0.9581], ["O", 0.4837, 0.4144, 0.7805], ["O", 0.3075, 0.491, 0.6872], ["O", 0.3217, 0.6366, 0.7461], ["O", 0.2307, 0.2064, 0.8105], ["O", 0.6833, 0.191, 0.6868], ["Sc", 0.0138, 0.8468, 0.6513], ["Sc", 0.8312, 0.9869, 0.9371], ["Sc", 0.1508, 0.6664, 0.9357], ["Sr", 0.8026, 0.8314, 0.7208], ["O", 0.0132, 0.6644, 0.9061], ["O", 0.9076, 0.2291, 0.8017], ["Sc", 0.0898, 0.0232, 0.8298], ["Sr", 0.4345, 0.4343, 0.7311], ["O", 0.8489, 0.0332, 0.6884], ["Sc", 0.7378, 0.1804, 0.7775], ["O", 0.1738, 0.8221, 0.9629], ["O", 0.1267, 0.9058, 0.862], ["Sc", 0.641, 0.2352, 0.843], ["O", 0.0099, 0.3297, 0.8629], ["Sc", 0.6712, 0.0029, 0.6664], ["O", 0.1727, 0.8509, 0.7371], ["Sc", 0.3437, 0.0242, 0.8821], ["O", 0.4635, 0.2199, 0.8616], ["Sc", 0.8729, 0.1517, 0.8781], ["O", 0.0182, 0.5844, 0.7988], ["O", 0.8217, 0.4049, 0.8479], ["Sc", 0.6297, 0.7453, 0.8751], ["Sc", 0.194, 0.6085, 0.7795], ["O", 0.1865, 0.0059, 0.9141], ["Sc", 0.097, 0.2465, 0.786], ["O", 0.4844, 0.5085, 0.6407], ["Sc", 0.0002, 0.1705, 0.7202], ["Sr", 0.409, 0.8844, 0.7333], ["O", 0.0149, 0.4967, 0.9613], ["Sc", 0.8375, 0.3437, 0.6594], ["O", 0.4994, 0.007, 0.6406], ["O", 0.6482, 0.9789, 0.7875], ["O", 0.1706, 0.3329, 0.9588], ["O", 0.8417, 0.2966, 0.9086], ["Sc", 0.3276, 0.8418, 0.6639], ["Sr", 0.6882, 0.5276, 0.6699], ["O", 0.5403, 0.5586, 0.8579], ["O", 0.4684, 0.3154, 0.6887], ["Sc", 0.6689, 0.1678, 0.9334], ["Sc", 0.1608, 0.1596, 0.9344], ["O", 0.8378, 0.1725, 0.7409], ["Sc", 0.2036, 0.0354, 0.7134], ["O", 0.1614, 0.3323, 0.6383], ["O", 0.1057, 0.6025, 0.8524], ["O", 0.6504, 0.305, 0.9612], ["O", 0.3797, 0.9289, 0.8505], ["O", 0.8504, 0.6848, 0.6363], ["Sc", 0.496, 0.6733, 0.6688], ["O", 0.6218, 0.4729, 0.9113], ["O", 0.8186, 0.6672, 0.9609], ["Sc", 0.0104, 0.8367, 0.8981], ["O", 0.5645, 0.1733, 0.803], ["Sc", 0.678, 0.651, 0.9359], ["O", 0.8624, 0.489, 0.6928], ["O", 0.3043, 0.1247, 0.7519], ["O", 0.8053, 0.8087, 0.9047], ["O", 0.8338, 0.1668, 0.6388], ["Sc", 0.3268, 0.5019, 0.9321], ["Sc", 0.8227, 0.3245, 0.7195], ["Sc", 0.4017, 0.218, 0.7885], ["O", 0.494, 0.4976, 0.9597], ["O", 0.4998, 0.6728, 0.9104], ["O", 0.0021, 0.8303, 0.6927], ["O", 0.0057, 0.0094, 0.6353], ["Sc", 0.3275, 0.9912, 0.9439], ["O", 0.0288, 0.0201, 0.737], ["Sc", 0.1627, 0.5057, 0.6596], ["O", 0.3438, 0.0007, 0.6897], ["Sc", 0.1873, 0.786, 0.8331], ["Sr", 0.4392, 0.5585, 0.8128], ["O", 0.6014, 0.6426, 0.6994], ["Sc", 0.4973, 0.8356, 0.9328], ["Sc", 0.0688, 0.9094, 0.767], ["O", 0.9233, 0.0235, 0.8526], ["O", 0.1821, 0.6609, 0.6904], ["O", 0.1497, 0.3291, 0.7447], ["Sc", 0.9985, 0.1523, 0.6594], ["O", 0.6626, 0.8249, 0.959], ["O", 0.3535, 0.1888, 0.6386], ["Sc", 0.5032, 0.3264, 0.9407], ["O", 0.6699, 0.331, 0.639], ["O", 0.1788, 0.8385, 0.6369], ["Sc", 0.9969, 0.3326, 0.9382], ["O", 0.6123, 0.8193, 0.8362], ["Sc", 0.3269, 0.327, 0.6634], ["Sc", 0.4951, 0.1727, 0.6663], ["O", 0.6463, 0.8356, 0.6412], ["O", 0.6757, 0.9955, 0.9127], ["O", 0.7051, 0.0944, 0.8466], ["O", 0.3238, 0.1657, 0.9619], ["O", 0.9674, 0.0119, 0.7955], ["O", 0.9892, 0.1498, 0.9142], ["O", 0.0009, 0.4836, 0.6362], ["Sc", 0.9744, 0.483, 0.8833], ["O", 0.4846, 0.1506, 0.9166], ["O", 0.8273, 0.1589, 0.9601], ["O", 0.0006, 0.0141, 0.9603]]}, "definitions": "The barrier for holes is the channel's valence edge less the insulator's, and that for electrons is the insulator's conduction edge less the channel's. By our own rule, the glass's valence edge passes over one filled level for every 20 anions, which in oxides usually puts it 0.2 to 0.7 eV under the highest, and with nitrogen can put it further. Its conduction edge passes over up to as many empty levels that are spread over fewer than ten atoms.", "run_times": ["r²SCAN and HSE06 on the channel's crystal (4 atoms): 11 s on 16 vCPUs (Intel Xeon).", "melt, quench and vibrations of the glass with PET-MAD, 6 runs (103 atoms): 1,212 to 1,484 s each on 4 vCPUs (Intel Xeon).", "r²SCAN relaxation of the glass in the DFT code, 6 runs (103 atoms): 167 to 566 s each on 16 vCPUs (AMD EPYC, Intel Xeon).", "levels of the glass in the DFT code, once with HSE06 and twice with dielectric-dependent PBE0, 6 runs (103 atoms): 235 to 528 s each on 16 vCPUs (AMD EPYC, Intel Xeon).", "melt and quench of the insulator on the channel with PET-MAD, 10 runs (292 atoms): 839 to 3,001 s each on 16 vCPUs (AMD EPYC, Intel Xeon).", "r²SCAN relaxation of the stack in the DFT code, 10 runs (382 atoms): 381 to 1,283 s each on 16 vCPUs (AMD EPYC, Intel Xeon)."]}